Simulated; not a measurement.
{"step": "H in the O vacancy + H on a nearby anion → the vacancy + H₂, in a cell of charge +2", "site": "a vacancy of O", "place": "3.0 Å into the orthorhombic Hf₀.₅Zr₀.₅O₂ from interface 1, orthorhombic Hf₀.₅Zr₀.₅O₂(100) under amorphous SiO₂", "stack": "orthorhombic Hf₀.₅Zr₀.₅O₂(100) on amorphous SiO₂", "series": ["the reactions of one O vacancy (at O98, a vacancy of O) in a stack of orthorhombic Hf₀.₅Zr₀.₅O₂(100) on amorphous SiO₂, by the reagent", "the step H in the O vacancy + H on a nearby anion → the vacancy + H₂, in a cell of charge +2, at the O vacancy of orthorhombic Hf₀.₅Zr₀.₅O₂ in a stack of orthorhombic Hf₀.₅Zr₀.₅O₂(100) on amorphous SiO₂, by its depth at interface 1, orthorhombic Hf₀.₅Zr₀.₅O₂(100) under amorphous SiO₂"], "model": "The clean cell has 261 atoms and is 11.3 × 11.3 Å in the plane. It repeats 13 Å of orthorhombic Hf₀.₅Zr₀.₅O₂ and 13 Å of amorphous SiO₂, with no vacuum. The periodic stack has 13 Å of orthorhombic Hf₀.₅Zr₀.₅O₂(100), at its own lattice, and 13 Å of amorphous SiO₂, with two abrupt interfaces and no hydrogen. The crystal's longest axis is normal to the interfaces, so it is polarised along them, and not across them. The glass was melted and quenched between the crystal's faces, with springs to keep the crystal whole, on the learned potential NEP89, and then annealed on the learned potential PET-MAD, while a restraint kept the layers from polarising along the normal. This one was chosen from 8 that r²SCAN relaxed, by their energies, gaps, built-in fields and odd coordinations. It was made with Hf, of which Zr then replaced half, in an ordered pattern. r²SCAN aged it by keeping whichever of 252 local disturbances lowered it, and relaxed its atoms and its period. It is one model of many possible local structures.", "method": "Plane-wave PAW DFT in our DFT code, with waves that fade out about a cutoff of 510 eV and end at 561, the one k-point (¼, ¼, ¼) and 0.01 eV of Gaussian smearing. A model of springs sketched routes for this step, with its possible partners and the sides from which they meet. A learned potential followed those, and proposed 3 routes. The meta-GGA r²SCAN took a single point at each one's top, and relaxed the ends of the lowest 2, with all atoms free in a fixed lattice. It ran a climbing-image nudged elastic band of five inner images on 1 of them. The screened hybrid HSE06 then relaxed that route's ends and band again. The values in the double range-separated hybrid HISS are single points on HSE06's structures. A charge's periodic images are removed by this study's own solution of Komsa and Pasquarello's model for layered dielectrics. A band edge is the bulk's in the same functional, lined up by the potential in its layer. Every functional's start, top and end were solved with a search for lower electronic states. This is one step at one site of one model, and another mechanism can be lower. The energies have no vibrations, tunnelling or temperature.", "known_errors": "Against 10 measured activation energies of H₂'s reaction with dangling bonds and of the H's loss, with zero-point terms, HSE06 was 0.35 eV off on average (16% of their size). That missed our marks, but beat predicting no change between like cases. The others' mean misses were: HISS 0.36 eV (17%), r²SCAN 0.39 eV (18%). At the Si and Ge of a channel, its barriers counted from H₂ in the gas were on average 0.33 eV too low (21%), and its energies to free an H atom 0.48 eV too high (18%). Some of the measured barriers count from H₂ dissolved in the oxide, which could move that first error by 0.1 eV (6%) either way. Those are all in Si, SiGe, SiC or SiO₂, and no other material's, passivant's or step's energy was checked. In 162 cases drawn at random, a wider search from another seed found a top over 0.1 eV lower in r²SCAN for 11, by up to 1.05 eV (65% of its barrier). In 124 cases, VASP's r²SCAN barrier on the same structures differed by 0.01 eV on average (0.9%).", "notes": ["In r²SCAN another route's start, with the reactants placed otherwise, lies 0.22 eV under this one's, so the barrier from there is that much higher.", "The two paths differ in whether Zr42–O118 changes, so some of the functionals' spread may come from that."], "conventions": "The reaction energy is the end's less the start's. Each is this route's own local minimum, with the reactants or the products side by side, and their lowest form can lie well under it. Atoms keep their numbers in the clean stack, but for added ones and the site's own H, which follow those, and z runs across the layers. Each near atom is given in one periodic image, so a bond may cross the cell's edge. An IAO charge is an atom's charge in our DFT code's intrinsic atomic orbitals. This thin cell's gap is wider than the bulk's, so it can hold a carrier on atoms that it would leave in a thick layer.", "bonds_in_HSE06": {"broken": ["Hf38–H263", "Zr42–O118", "O130–H263"], "formed": ["Zr42–O199", "H262–H263"]}, "barrier_eV": {"HSE06": 0.59, "HISS": 0.63, "r²SCAN": 0.48}, "reverse_barrier_eV": {"HSE06": 0.35, "HISS": 0.44, "r²SCAN": 0.36}, "reaction_energy_eV": {"HSE06": 0.24, "HISS": 0.2, "r²SCAN": 0.11}, "agreement_of_the_functionals": {"spread_of_the_barrier": "0.15 eV, or 25% of HSE06's barrier", "all_give_the_reaction_energy_one_sign": true}, "paths": {"HSE06": {"distance_along_it_angstrom": [0.0, 0.67, 1.34, 1.88, 2.72, 3.32, 4.01], "uncorrected_energy_eV": [0.0, 0.06, 0.18, 0.59, 0.4, 0.27, 0.23], "lengths_angstrom": {"Zr31–H262": [2.2, 2.19, 2.14, 2.13, 2.23, 2.27, 2.29], "Hf37–H262": [2.15, 2.23, 2.34, 2.62, 2.45, 2.31, 2.29], "Hf38–H263": [2.24, 2.44, 2.52, 2.6, 3.0, 3.48, 3.51], "Zr42–O118": [2.1, 2.08, 2.09, 2.14, 2.2, 2.26, 2.87], "Zr42–O199": [3.3, 3.31, 3.05, 2.95, 2.91, 2.71, 2.22], "Zr42–H262": [2.5, 2.56, 2.65, 2.62, 2.91, 2.98, 3.16], "Hf46–H262": [2.85, 2.89, 3.0, 3.17, 3.49, 3.5, 3.42], "O130–H263": [0.98, 0.96, 0.98, 1.36, 2.05, 2.45, 2.48], "H262–H263": [2.5, 1.97, 1.51, 0.91, 0.76, 0.77, 0.77]}}, "r²SCAN": {"distance_along_it_angstrom": [0.0, 0.67, 1.19, 1.92, 2.44, 3.08, 3.79], "uncorrected_energy_eV": [0.0, 0.07, 0.13, 0.27, 0.46, 0.29, 0.11], "lengths_angstrom": {"Hf37–H262": [2.15, 2.21, 2.27, 2.22, 2.37, 2.32, 2.25], "Hf38–H263": [2.24, 2.41, 2.5, 2.6, 2.73, 2.97, 3.57], "Zr42–O199": [3.29, 3.28, 3.09, 2.64, 2.42, 2.34, 2.28], "Zr42–H262": [2.48, 2.55, 2.64, 2.81, 2.81, 3.06, 3.12], "Hf46–H262": [2.89, 2.92, 2.95, 2.95, 3.06, 3.29, 3.42], "O130–H263": [0.98, 0.97, 0.98, 1.0, 1.28, 1.86, 2.43], "H262–H263": [2.51, 2.01, 1.68, 1.43, 0.95, 0.76, 0.77]}}}, "hydrogen's_vibrations_in_r²SCAN": {"moving_atoms_with_all_others_held": ["H262", "H263"], "harmonic_modes_per_cm": {"start": [770, 825, 968, 1031, 1162, 3237], "top": ["529i", 597, 1011, 1215, 1684, 1862], "end": [418, 534, 706, 785, 1231, 3968]}, "zero_point_energy_to_add_eV": {"barrier": {"H": -0.101, "D": -0.071}, "reverse_barrier": {"H": -0.079, "D": -0.056}, "reaction_energy": {"H": -0.022, "D": -0.015}}}, "rates": {"about": "Estimates as (kT/h) exp(−barrier/kT), with any zero-point term above, and with no entropy or tunnelling. They are for atoms that already lie as at that end, so the supply of a reactant isn't in them. A barrier under 0.15 eV has none, nor has a path with no top between its ends, or an end that is held or that lies over a dip. The isotope ratio is from the harmonic partition functions of the modes above. An error of 0.1 eV is a factor of 18 at 125 °C, and of 6 at 400 °C.", "forward at 125 °C": {"log10_per_second": {"HSE06": 6.7, "HISS": 6.2, "r²SCAN": 8.1}, "spread_in_decades": 1.9, "rate_over_that_with_D_for_every_moving_H": 2.6}, "forward at 400 °C": {"log10_per_second": {"HSE06": 9.5, "HISS": 9.2, "r²SCAN": 10.3}, "spread_in_decades": 1.1, "rate_over_that_with_D_for_every_moving_H": 1.9}, "reverse at 125 °C": {"log10_per_second": {"HSE06": 9.5, "HISS": 8.3, "r²SCAN": 9.4}, "spread_in_decades": 1.2, "rate_over_that_with_D_for_every_moving_H": 2.6}, "reverse at 400 °C": {"log10_per_second": {"HSE06": 11.1, "HISS": 10.4, "r²SCAN": 11.0}, "spread_in_decades": 0.7, "rate_over_that_with_D_for_every_moving_H": 2.1}}, "electrons_in_HSE06": {"gap of orthorhombic Hf₀.₅Zr₀.₅O₂, eV": 5.57, "start": {"iao_charges": {"H262": -0.36, "H263": 0.34, "Zr31": 1.53, "Hf37": 1.49, "Zr42": 1.62, "Hf46": 1.56, "O130": -0.77}, "localised orbitals over the valence edge of orthorhombic Hf₀.₅Zr₀.₅O₂": [{"eV": -0.39, "spin": "both", "filling": 1.0, "largest_shares": {"H262": 0.18, "O243": 0.1, "O83": 0.06, "O135": 0.05}}, {"eV": 5.28, "spin": "both", "filling": 0.0, "largest_shares": {"Zr41": 0.14, "Zr31": 0.1, "Zr35": 0.07, "Zr44": 0.04}}]}, "top": {"iao_charges": {"H262": -0.18, "H263": 0.17, "Zr31": 1.53, "Hf37": 1.54, "Zr42": 1.64, "Hf46": 1.57, "O130": -0.8}, "localised orbitals over the valence edge of orthorhombic Hf₀.₅Zr₀.₅O₂": [{"eV": 5.14, "spin": "both", "filling": 0.0, "largest_shares": {"Zr31": 0.15, "Hf37": 0.12, "H262": 0.1, "Zr41": 0.06}}]}, "end": {"iao_charges": {"H262": 0.02, "H263": 0.05, "Zr31": 1.56, "Hf37": 1.51, "Zr42": 1.65, "Hf46": 1.57, "O130": -0.79}, "localised orbitals over the valence edge of orthorhombic Hf₀.₅Zr₀.₅O₂": [{"eV": 5.38, "spin": "both", "filling": 0.0, "largest_shares": {"Zr31": 0.17, "Zr45": 0.04, "Zr34": 0.04, "Zr41": 0.04}}]}}, "ends_in_HSE06": {"start": [{"atom": "H262", "bonds_angstrom": {"Hf37": 2.146, "Zr31": 2.197}, "bond_angles_degrees": [129.1]}, {"atom": "H263", "bonds_angstrom": {"O130": 0.978, "Hf38": 2.239, "Zr31": 2.384}, "bond_angles_degrees": [82.0, 117.2, 148.7]}, {"atom": "Zr31", "bonds_angstrom": {"O51": 2.046, "O79": 2.074, "O67": 2.113, "O117": 2.137, "O101": 2.154, "O81": 2.159, "H262": 2.197, "H263": 2.384}}, {"atom": "Hf37", "bonds_angstrom": {"O83": 2.046, "O80": 2.087, "O107": 2.137, "H262": 2.146, "O66": 2.153, "O121": 2.199, "O118": 2.204}}, {"atom": "Zr42", "bonds_angstrom": {"O243": 1.918, "O118": 2.096, "O132": 2.12, "O106": 2.144, "O197": 2.183, "O130": 2.329}}, {"atom": "Hf46", "bonds_angstrom": {"O243": 1.962, "O117": 2.005, "O121": 2.042, "O233": 2.077, "O225": 2.091, "O103": 2.427}}, {"atom": "O130", "bonds_angstrom": {"H263": 0.978, "Hf47": 2.153, "Zr42": 2.329}, "bond_angles_degrees": [92.2, 116.6, 123.5]}], "end": [{"atom": "H262", "bonds_angstrom": {"H263": 0.768, "Hf37": 2.286, "Zr31": 2.292}, "bond_angles_degrees": [89.7, 90.9, 137.2]}, {"atom": "H263", "bonds_angstrom": {"H262": 0.768}}, {"atom": "Zr31", "bonds_angstrom": {"O67": 2.04, "O51": 2.064, "O101": 2.075, "O79": 2.104, "O81": 2.12, "O117": 2.166, "H262": 2.292}}, {"atom": "Hf37", "bonds_angstrom": {"O107": 2.075, "O83": 2.083, "O66": 2.083, "O80": 2.095, "O118": 2.114, "O121": 2.207, "H262": 2.286}}, {"atom": "Zr42", "bonds_angstrom": {"O243": 1.919, "O132": 2.087, "O130": 2.109, "O106": 2.134, "O199": 2.217, "O197": 2.319}}, {"atom": "Hf46", "bonds_angstrom": {"O243": 1.982, "O117": 2.019, "O121": 2.062, "O233": 2.07, "O225": 2.071, "O103": 2.305}}, {"atom": "O130", "bonds_angstrom": {"Hf47": 2.043, "Zr42": 2.109, "Hf38": 2.111}, "bond_angles_degrees": [109.7, 110.8, 128.4]}]}, "near_atoms_in_HSE06_angstrom": {"start": {"H263": [-0.12, -1.23, 0.01], "H262": [0.45, 1.18, -0.33], "O130": [-0.64, -1.17, 0.83], "Zr31": [1.64, -0.37, -1.35], "Zr42": [-1.07, 0.97, 1.65], "O81": [-0.2, -1.44, -1.68], "O243": [0.77, 1.05, 2.21], "O106": [-2.48, 0.39, 0.15], "Hf38": [-2.15, -1.37, -0.91], "O101": [1.85, -1.9, 0.15], "O117": [2.91, 0.36, 0.21], "O118": [-1.41, 2.72, 0.55], "Hf47": [0.61, -2.6, 1.84], "O51": [0.98, 0.78, -2.91], "O80": [-1.14, 2.42, -2.1], "Hf37": [0.25, 3.26, -0.8], "Hf46": [2.49, 1.76, 1.58], "O199": [-0.43, -1.76, 3.39], "O121": [1.5, 3.45, 1.0], "O83": [2.09, 2.98, -1.64], "O67": [2.16, -2.09, -2.45], "O132": [-2.56, 0.36, 3.02], "O79": [3.39, 0.15, -2.33], "O225": [3.24, 0.26, 2.84], "O147": [-1.33, -3.69, 2.06], "O197": [-1.6, 2.56, 3.05], "O103": [4.24, 2.5, 0.08], "O107": [-0.35, 4.98, 0.31], "Si175": [-2.9, 1.81, 3.73], "O66": [-0.04, 4.71, -2.36], "O233": [3.99, 2.78, 2.59]}, "top, those over 0.1 Å from the start": {"H263": [0.0, 0.0, 0.0], "H262": [0.28, 0.75, -0.42], "O130": [-0.57, -1.0, 0.71], "Zr31": [1.66, -0.52, -1.4], "Zr42": [-1.14, 0.89, 1.78], "O81": [-0.18, -1.56, -1.82], "O243": [0.75, 1.11, 2.1], "O106": [-2.55, 0.39, 0.24], "Hf38": [-2.04, -1.37, -0.86], "O101": [1.92, -1.96, 0.09], "O118": [-1.33, 2.66, 0.59], "Hf47": [0.55, -2.49, 1.68], "O199": [-0.48, -1.57, 3.26], "O67": [2.22, -2.17, -2.51], "O132": [-2.64, 0.37, 3.14], "O147": [-1.32, -3.56, 2.01]}, "end, those over 0.1 Å from the start": {"H263": [0.42, 1.08, -0.12], "H262": [0.18, 1.11, -0.85], "O130": [-0.52, -1.1, 0.63], "Zr31": [1.64, -0.57, -1.39], "Zr42": [-1.09, 0.43, 1.96], "O81": [-0.17, -1.59, -1.85], "O243": [0.72, 1.09, 1.93], "O106": [-2.48, 0.38, 0.35], "Hf38": [-2.01, -1.36, -0.83], "O101": [1.96, -2.01, 0.07], "O118": [-1.45, 2.81, 0.39], "Hf47": [0.58, -2.53, 1.59], "Hf37": [0.21, 3.4, -0.78], "O199": [-0.59, -1.38, 3.15], "O67": [2.22, -2.17, -2.51], "O132": [-2.69, 0.29, 3.29], "O147": [-1.31, -3.5, 2.0], "O197": [-1.62, 2.44, 2.98]}}, "run_times": ["r²SCAN relaxation in our DFT code (261 atoms): 148 s on 16 vCPUs (AMD EPYC).", "r²SCAN single point with a search for lower states in our DFT code, 4 runs (261 to 262 atoms): 239 to 1,398 s each on 16 vCPUs (AMD EPYC, Intel Xeon).", "sketches of the reaction's routes from a model of springs: 6 s on 2 vCPUs (AMD EPYC).", "searches for saddles and their ends with a learned potential, and not DFT (262 atoms): 31 s on one shared H100.", "r²SCAN single point in our DFT code, 3 runs (262 atoms): 88 to 252 s each on 16 vCPUs (AMD EPYC, Intel Xeon).", "r²SCAN relaxation of a reaction's end in our DFT code, 4 runs (262 atoms): 212 to 668 s each on 16 vCPUs (AMD EPYC, Intel Xeon, Intel Xeon 6975P-C).", "r²SCAN elastic band in our DFT code (262 atoms): 1,527 s on 16 vCPUs (AMD EPYC).", "HSE06 relaxation in our DFT code (261 atoms): 552 s on 16 vCPUs (AMD EPYC).", "HSE06 single point with a search for lower states in our DFT code (261 atoms): 51 s on one H200.", "HSE06 relaxation of a reaction's end in our DFT code, 2 runs (262 atoms): 775 to 833 s each on 16 vCPUs (AMD EPYC, Intel Xeon).", "HSE06 elastic band in our DFT code (262 atoms): 2,832 s on 32 vCPUs (AMD EPYC).", "HSE06 single point with a search for lower states in our DFT code, 3 runs (262 atoms): 54 to 56 s each on one H100.", "HISS single point with a search for lower states in our DFT code, 4 runs (261 to 262 atoms): 71 to 80 s each on one H100.", "r²SCAN displacements of hydrogen in our DFT code, 3 runs (262 atoms): 391 to 1,132 s each on 16 vCPUs (AMD EPYC, Intel Xeon)."]}